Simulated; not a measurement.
{"formula": "SmBiW2O9", "space_group": "Pnma", "property": "relaxed structure and ground state", "method": {"name": "AM05", "program": "VASP 6.6.1", "in_general": "The crystal is relaxed with density functional theory in VASP, a plane-wave PAW code, using AM05, a GGA functional, with spin. DFT starts from a learned potential's guess (PET-MAD or PET-OMat) where that lies near the starting structure, and from the starting structure too where the guess goes far. A few collinear magnetic orders are tried wherever a moment survives, and the relaxation keeps the starting symmetry unless such an order lowers it. All this is at 0 K, for perfectly ordered crystals, without zero-point energy, spin–orbit coupling, a Hubbard U or long-range dispersion forces. VASP gives the energies, forces and stresses, and our own optimiser moves the atoms and the cell, with the stress corrected for the finite cutoff.", "caveats": ["Sm's empty 4f level may really lie below the conduction band, and narrow the gap.", "Holding 4f in the core can leave false steps in formation energy against La and Lu, which keep it in the valence. We haven't measured them in AM05. A frozen 4f shell overstates the lanthanides' contraction. In our r²SCAN tests against measured cells, insulators' volumes were typically 2% too large with Pr or Nd and 1 to 2% too small with Dy to Tm, against 0.5% too large with Y, La or Lu.", "Spin–orbit coupling, which is left out, may narrow this gap. In our tests on 266 insulators with bismuth, pooled over methods from PBE and r²SCAN to hybrids and G₀W₀, it took 0.45 eV off the gap in the median, and up to 1.7.", "Our PAW files hold the 4f electrons of Sm in the core, as those of a trivalent ion, so its 4f moments and levels are left out unless a method treats that shell by name."]}, "notes": ["Sm is calculated as trivalent, with its 4f electrons held in the core, so their moment and levels are left out."], "structure": {"cell": {"a": 32.628, "b": 5.68, "c": 3.969}, "sites": [["Sm", "4c", 0.1671, 0.25, 0.2342], ["Bi", "4c", 0.0263, 0.25, 0.7893], ["W", "4c", 0.2935, 0.25, 0.2974], ["W", "4c", 0.4214, 0.25, 0.792], ["O", "4c", 0.2399, 0.25, 0.2283], ["O", "4c", 0.2975, 0.25, 0.7473], ["O", "4c", 0.4271, 0.25, 0.2434], ["O", "8d", 0.029, 0.5217, 0.2363], ["O", "8d", 0.1121, 0.5043, 0.2358], ["O", "8d", 0.1794, 0.025, 0.7312]], "relaxed_in": "AM05", "starting_structure": "a measured one from the Crystallography Open Database", "before_relaxation": {"space_group": "Pnma", "cell": {"a": 32.38, "b": 5.664, "c": 3.996}, "sites": [["Sm", "4c", 0.1665, 0.25, 0.236], ["Bi", "4c", 0.0275, 0.25, 0.7956], ["W", "4c", 0.294, 0.25, 0.3001], ["W", "4c", 0.4223, 0.25, 0.7982], ["O", "4c", 0.241, 0.25, 0.225], ["O", "4c", 0.2981, 0.25, 0.74], ["O", "4c", 0.4281, 0.25, 0.238], ["O", "8d", 0.028, 0.5203, 0.2371], ["O", "8d", 0.111, 0.5039, 0.24], ["O", "8d", 0.1787, 0.024, 0.733]]}}, "values": {"volume_Å3_per_atom": 14.15, "density_g_per_cm3": 7.86, "band_gap_eV": 2.91, "least_direct_gap_eV": 3.17, "magnetic_order_without_4f_moments": "none"}, "measured": ["Measured at an unlisted temperature: a = 32.380 Å, b = 5.664 Å and c = 3.996 Å (Li et al., Dalton Transactions, 2011; COD 7016237). The relaxed volume is 0.4% larger. In the measured cell, the relaxed fractional coordinates put every atom within 0.05 Å of its measured place."], "notes_on_the_results": {"notes": ["Relaxed SmBiW₂O₉: space group Pnma, 52 atoms in the primitive cell, 14.15 Å³ per atom, 7.86 g/cm³", "Neighbours: Sm has 7 O at 2.30 to 2.40 Å [2 more O at 3.07 Å]. Bi has 6 O (2 at 2.22, 2 at 2.35 and 2 at 2.68 Å). W1 has 5 O (4 at 1.77 to 1.81 and 1 at 2.19 Å) [WO₅ trigonal bipyramid]. W2 has 6 O (3 at 1.79 to 1.80 and 3 at 2.09 to 2.19 Å) [WO₆ octahedron, uneven bonds, angles 77 to 103°]. O1 and O5 have 1 W at 1.77 to 1.79 Å and 1 Sm at 2.30 to 2.37 Å. O2 and O3 have 2 W (1 at 1.79 to 1.80 and 1 at 2.19 Å) (169 to 172° apart). O4 has 1 W at 2.09 Å and 3 Bi (1 at 2.22, 1 at 2.35 and 1 at 2.68 Å). O6 has 1 W at 1.81 Å and 2 Sm at 2.38 and 2.40 Å. The shortest Bi–W distance is 3.44 Å, Sm–W 3.57 Å, Bi–Bi 3.72 Å, Sm–Sm 3.97 Å and W–W 3.97 Å.", "DFT ends in this structure both from the starting structure and from a learned potential's guess.", "Elemental O couldn't be calculated in AM05, so there is no formation energy.", "Holding 4f in the core can leave false steps in formation energy against La and Lu, which keep it in the valence. We haven't measured them in AM05. A frozen 4f shell overstates the lanthanides' contraction. In our r²SCAN tests against measured cells, insulators' volumes were typically 2% too large with Pr or Nd and 1 to 2% too small with Dy to Tm, against 0.5% too large with Y, La or Lu. Sm's empty 4f level may really lie below the conduction band, and narrow the gap.", "Magnetism: no moments survive from a start with parallel spins. Sm's 4f moment is left out, since its 4f electrons are held in the core.", "Band gap (AM05): 2.91 eV, indirect, from a point near k = (0, 0.39, 0.5) to Γ. The least direct gap is 3.17 eV, at a point near k = (0, 0, 0.43). Spin–orbit coupling, which is left out, may narrow this gap. In our tests on 266 insulators with bismuth, pooled over methods from PBE and r²SCAN to hybrids and G₀W₀, it took 0.45 eV off the gap in the median, and up to 1.7. Here k is in the reciprocal axes of the conventional cell."]}, "run_times": {"this_calculation": ["The learned potential PET-OMat, first guess at the structure, which DFT may not use (52 atoms): 18 s on 4 vCPUs (AMD EPYC).", "VASP, AM05 single point, 3 runs (52 atoms): from 22 min (36 k-points) to 3.8 h (18 k-points, spin-polarised, light settings) on 32 vCPUs (AMD EPYC), summing to 7.5 h.", "The learned potential PET-OMat, finite-difference Hessian to precondition DFT's relaxation, 2 runs (52 atoms): 15 to 22 s each on 4 vCPUs (AMD EPYC).", "VASP, AM05 relaxation, 2 runs (52 atoms): 74 min (12 k-points, 6 steps) and 3.2 h (18 k-points, 7 steps) on 32 vCPUs.", "VASP, AM05 single point with band energies (52 atoms, 20 k-points, bands at 105 k-points): 1.7 h on 32 vCPUs (Intel Xeon).", "Together these used 434 vCPU-hours."]}}